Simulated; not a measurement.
{"formula": "BaCa6O(PO4)4", "space_group": "R-3m", "property": "electronic permittivity and Born charges", "method": {"name": "HSE06 perturbation theory, with the ions held, on the structure from r²SCAN", "program": "dft", "known_error": "In our tests of HSE06 on 19 crystals without moments, the electronic permittivity was typically 2% from the measured one, and at worst 35% too low."}, "notes": ["The indices and the reflectance, at normal incidence, hold well below the gap and above the vibrations, and the polarisability is by Clausius and Mossotti's relation. A single permittivity is a mean over directions, and the single index and the reflectance follow from the mean electronic permittivity. The principal indices are listed lowest first, and the birefringence is their spread.", "Tensors have x along a and y in the plane of a and b, and a Born tensor is that of the atom at its site's listed position, with a row for each direction of the field. An element's sites are numbered in the structure's order.", "The structure's stability wasn't tested in HSE06.", "The remaining notes are on the crystal's structure and ground state.", "A measured crystal that otherwise matches it is reported with a distortion to a lower symmetry, which the calculated one lacks.", "The gap in r²SCAN is typically 20 to 30% too narrow, by our tests."], "structure": {"cell": {"a": 7.094, "c": 25.054}, "sites": [["Ba", "3a", 0, 0, 0], ["Ca", "18h", 0.1553, 0.8447, 0.4361], ["P", "6c", 0, 0, 0.1334], ["P", "6c", 0, 0, 0.317], ["O", "3b", 0, 0, 0.5], ["O", "6c", 0, 0, 0.1951], ["O", "6c", 0, 0, 0.3792], ["O", "18h", 0.1174, 0.8826, 0.7048], ["O", "18h", 0.1187, 0.8813, 0.1146]], "relaxed_in": "r²SCAN", "starting_structure": "a measured one from the Crystallography Open Database"}, "values": {"electronic_permittivity": 2.79, "refractive_index": 1.67, "principal_refractive_indices": [1.67, 1.67, 1.673], "birefringence": 0.003, "reflectance_below_the_gap": 0.063, "electronic_polarisability_Å3_per_formula_unit": 32.5, "electronic_permittivity_tensor": [[2.79, 0, 0], [0, 2.79, 0], [0, 0, 2.8]], "born_charges_e": [{"site": "Ba", "mean": 2.82, "tensor": [[2.9, 0, 0], [0, 2.9, 0], [0, 0, 2.64]]}, {"site": "Ca", "mean": 2.41, "tensor": [[2.51, -0.11, -0.14], [-0.11, 2.38, 0.08], [-0.08, 0.04, 2.34]]}, {"site": "P1", "mean": 3.37, "tensor": [[3.44, 0, 0], [0, 3.44, 0], [0, 0, 3.21]]}, {"site": "P2", "mean": 3.36, "tensor": [[3.16, 0, 0], [0, 3.16, 0], [0, 0, 3.76]]}, {"site": "O1", "mean": -2.23, "tensor": [[-2.19, 0, 0], [0, -2.19, 0], [0, 0, -2.32]]}, {"site": "O2", "mean": -1.75, "tensor": [[-1.44, 0, 0], [0, -1.44, 0], [0, 0, -2.37]]}, {"site": "O3", "mean": -1.88, "tensor": [[-1.37, 0, 0], [0, -1.37, 0], [0, 0, -2.91]]}, {"site": "O4", "mean": -1.75, "tensor": [[-2.06, 0.38, -0.23], [0.38, -1.62, 0.13], [-0.19, 0.11, -1.56]]}, {"site": "O5", "mean": -1.79, "tensor": [[-2.27, 0.5, 0.2], [0.5, -1.7, -0.12], [0.27, -0.16, -1.39]]}]}, "ground_state": {"method": "r²SCAN", "program": "dft", "energy_above_hull_meV_per_atom": 0, "magnetic_order": "none"}, "notes_on_the_results": {"notes": ["The remaining notes are on the crystal's structure and ground state.", "The crystal's relaxation began in space group C2/m with 28 atoms in the primitive cell, and ended within 0.03 Å of the higher symmetry of space group R-3m."]}, "run_times": {"this_property": ["HSE06 single point (28 atoms, 8 k-points): 18 s on 16 vCPUs (AMD EPYC).", "HSE06 DFPT permittivity and Born charges with their ground state (28 atoms, 8 k-points): 6.8 min on 16 vCPUs (AMD EPYC).", "Together these used 1.9 vCPU-hours."]}}